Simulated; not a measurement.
{"series": "Exchange of hydroxide, oxide or water for C₂H₅NO₂, to give M(IV) with 2 × glycinate, at a net charge of −1", "what_changes": "the element M", "about": "These values are gathered from the members' own records, and the series may have further members that aren't given here. A pair of members is compared in the methods that have both. The methods disagree on it if two put it in opposite orders, each by more than any stated margin, and it's otherwise too close to tell if one is within that margin. Signs are counted likewise. A percentage is null where the mean size is within the margin. Agreement between methods doesn't show that they're right.", "quantities": [{"quantity": "log₁₀ K of exchange, with 12 outer waters", "methods_and_checks": ["Single points in def2-TZVPD and SMD water, with any CCSD(T) in a local approximation (DLPNO) and near its basis limit, on B3LYP-D4's structures and vibrations of the lowest forms that a learned potential proposed, at 25 °C. Any CCSD(T) has ωB97M-V's outer waters. All methods share their arrangements, which scatter by about 6 kJ/mol a solute, so small differences between members may be chance. We found too few measured constants of this sort to check it. As a rough guide, this is the check of our binding constants. Against 553 binding constants that were measured, or follow from measured constants, ωB97M-V's values with 12 outer waters were 2.5 powers of ten off on average (50% of their mean size), with a mean error of +1.8."], "members": [{"member": "Si", "note": "[Si(C₂H₄NO₂)(OH)₄]⁻ + C₂H₅NO₂ ⇌ [Si(C₂H₄NO₂)₂(OH)₃]⁻ + H₂O.", "ωB97M-V": -4.8, "PBE0-D3(BJ)": -5.2, "r²SCAN-D4": -6.1, "CCSD(T)": -4.7}, {"member": "Ge", "note": "[Ge(C₂H₄NO₂)(OH)₄]⁻ + C₂H₅NO₂ ⇌ [Ge(C₂H₄NO₂)₂(OH)₃]⁻ + H₂O.", "ωB97M-V": -3.2, "PBE0-D3(BJ)": -3.1, "r²SCAN-D4": -5.2, "CCSD(T)": -2.9}], "agreement": {"margin": 0.5, "all methods": {"on_each_member's_sign": {"agree": 2, "disagree": 0}, "on_each_pair's_order": {"agree": 1, "disagree": 0}}, "PBE0-D3(BJ) against ωB97M-V": {"on_each_member's_sign": {"agree": 2, "disagree": 0}, "on_each_pair's_order": {"agree": 1, "disagree": 0}, "mean_difference": -0.15, "mean_absolute_difference_as_percent_of_the_mean_size": 6.3, "mean_absolute_difference_in_changes_between_members_as_percent_of_their_mean_size": 31.3}, "r²SCAN-D4 against ωB97M-V": {"on_each_member's_sign": {"agree": 2, "disagree": 0}, "on_each_pair's_order": {"agree": 1, "disagree": 0}, "mean_difference": -1.65, "mean_absolute_difference_as_percent_of_the_mean_size": 41.2, "mean_absolute_difference_in_changes_between_members_as_percent_of_their_mean_size": 43.8}, "CCSD(T) against ωB97M-V": {"on_each_member's_sign": {"agree": 2, "disagree": 0}, "on_each_pair's_order": {"agree": 1, "disagree": 0}, "mean_difference": 0.2, "mean_absolute_difference_as_percent_of_the_mean_size": 5.0, "mean_absolute_difference_in_changes_between_members_as_percent_of_their_mean_size": 12.5}}}, {"quantity": "log₁₀ K of exchange, with no outer waters", "methods_and_checks": ["Single points in def2-TZVPD and SMD water, with any CCSD(T) in a local approximation (DLPNO) and near its basis limit, on B3LYP-D4's structures and vibrations of the lowest forms that a learned potential proposed, at 25 °C. Each species' form was chosen by ωB97M-V, allowing for outer waters, and so needn't be its lowest without them, or in another method. We found too few measured constants of this sort to check it. As a rough guide, this is the check of our binding constants. Against 553 binding constants that were measured, or follow from measured constants, ωB97M-V's values with no outer waters were 9.3 powers of ten off on average (185% of their mean size), with a mean error of +9.3."], "members": [{"member": "Si", "note": "[Si(C₂H₄NO₂)(OH)₄]⁻ + C₂H₅NO₂ ⇌ [Si(C₂H₄NO₂)₂(OH)₃]⁻ + H₂O.", "ωB97M-V": -4.4, "PBE0-D3(BJ)": -3.4, "r²SCAN-D4": -4.2, "LC-ωPBE-D3(BJ)": -3.7, "CCSD(T)": -4.3}, {"member": "Ge", "note": "[Ge(C₂H₄NO₂)(OH)₄]⁻ + C₂H₅NO₂ ⇌ [Ge(C₂H₄NO₂)₂(OH)₃]⁻ + H₂O.", "ωB97M-V": 0.2, "PBE0-D3(BJ)": 0.5, "r²SCAN-D4": -0.3, "LC-ωPBE-D3(BJ)": 0.4, "CCSD(T)": 0.4}], "agreement": {"margin": 0.5, "all methods": {"on_each_member's_sign": {"agree": 1, "disagree": 0, "too_close_to_tell": 1}, "on_each_pair's_order": {"agree": 1, "disagree": 0}}, "PBE0-D3(BJ) against ωB97M-V": {"on_each_member's_sign": {"agree": 1, "disagree": 0, "too_close_to_tell": 1}, "on_each_pair's_order": {"agree": 1, "disagree": 0}, "mean_difference": 0.65, "mean_absolute_difference_as_percent_of_the_mean_size": 28.3, "mean_absolute_difference_in_changes_between_members_as_percent_of_their_mean_size": 15.2}, "r²SCAN-D4 against ωB97M-V": {"on_each_member's_sign": {"agree": 1, "disagree": 0, "too_close_to_tell": 1}, "on_each_pair's_order": {"agree": 1, "disagree": 0}, "mean_difference": -0.15, "mean_absolute_difference_as_percent_of_the_mean_size": 15.2, "mean_absolute_difference_in_changes_between_members_as_percent_of_their_mean_size": 15.2}, "LC-ωPBE-D3(BJ) against ωB97M-V": {"on_each_member's_sign": {"agree": 1, "disagree": 0, "too_close_to_tell": 1}, "on_each_pair's_order": {"agree": 1, "disagree": 0}, "mean_difference": 0.45, "mean_absolute_difference_as_percent_of_the_mean_size": 19.6, "mean_absolute_difference_in_changes_between_members_as_percent_of_their_mean_size": 10.9}, "CCSD(T) against ωB97M-V": {"on_each_member's_sign": {"agree": 1, "disagree": 0, "too_close_to_tell": 1}, "on_each_pair's_order": {"agree": 1, "disagree": 0}, "mean_difference": 0.15, "mean_absolute_difference_as_percent_of_the_mean_size": 6.5, "mean_absolute_difference_in_changes_between_members_as_percent_of_their_mean_size": 2.2}}}, {"quantity": "the product's shortest bond from the centre to that ligand, in Å", "methods_and_checks": ["B3LYP-D4 in C-PCM water, with no outer waters. Each species' form was chosen by ωB97M-V, allowing for outer waters, and so needn't be its lowest without them, or in another method."], "members": [{"member": "Si", "note": "In [Si(C₂H₄NO₂)₂(OH)₃]⁻.", "B3LYP-D4": 1.977}, {"member": "Ge", "note": "In [Ge(C₂H₄NO₂)₂(OH)₃]⁻.", "B3LYP-D4": 1.989}]}]}